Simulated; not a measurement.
{"formula": "BaAu2GeTe2S2", "space_group": "C2", "property": "orbital make-up of the electronic states", "method": {"name": "r²SCAN+rVV10, with Löwdin's projections of the states", "program": "our DFT code", "known_error": "In our tests on 61 crystals, our DFT code and VASP agreed within 0.05 eV on a centre and 1 point on a share nine times in ten, but another choice of orbitals often changes a share by 10 to 60% of itself, and typically moves a centre by 0.1 eV, or by 0.3 for an early metal's d and 0.7 for a metal's p."}, "notes": ["Our DFT code projects the states on free atoms' orbitals, made orthogonal by Löwdin's method, and our own script averages over energy, so counts and shares are approximate.", "A shell's centre is the mean energy of the middle 80% of its filled states, over all its element's atoms, and its marks are the means around their 10% and 90% points. Its count includes its share of the bonds, so a formally empty shell has one too.", "The shares of the highest filled and the lowest empty state are means over any states that are degenerate with them. Those within 0.3 eV can differ, since a flatter band nearby can outweigh that state.", "The rest of the states lies in shells that aren't named, such as most elements' outer s, or in no orbital, as between the atoms. Most metals' empty p shells aren't projected on, so their neighbours' counts and shares take in part of that weight.", "The empty d shell of Ba is projected on for the shares, and not for the counts.", "The d shell of Ba is wide enough to take in part of the neighbours' states, so its weight in the filled states can be too high.", "These states are calculated without spin–orbit coupling, which would split Au 5d, Ba 5p and Te 5p.", "The remaining notes are on the crystal's structure and ground state.", "Without spin–orbit coupling, a narrow gap in r²SCAN+rVV10 of a compound of Sb, Te, Hg or Tl can be too wide as well as too narrow."], "structure": {"cell": {"a": 10.332, "b": 8.424, "c": 6.775, "beta": 127.82}, "sites": [["Ba", "2a", 0, 0, 0], ["Au", "2b", 0, 0.3296, 0.5], ["Au", "2b", 0, 0.6792, 0.5], ["Ge", "2a", 0, 0.4719, 0], ["Te", "4c", 0.1936, 0.6567, 0.3802], ["S", "4c", 0.1536, 0.3227, 0.9394]], "relaxed_in": "r²SCAN+rVV10", "starting_structure": "a calculated one from the Open Quantum Materials Database"}, "values": {"filled_shells": {"Ba 5p": {"electrons_per_atom": 6.0, "centre_eV": -13.54, "lower_mark_eV": -13.9, "upper_mark_eV": -13.0}, "Au 5d": {"electrons_per_atom": 9.7, "centre_eV": -3.54, "lower_mark_eV": -5.1, "upper_mark_eV": -1.9}, "Ge 4s": {"electrons_per_atom": 1.3, "centre_eV": -9.98, "lower_mark_eV": -14.5, "upper_mark_eV": -5.6}, "Ge 4p": {"electrons_per_atom": 2.3, "centre_eV": null, "lower_mark_eV": null, "upper_mark_eV": -2.2}, "Te 5s": {"electrons_per_atom": 1.8, "centre_eV": -11.24, "lower_mark_eV": -12.3, "upper_mark_eV": -6.1}, "Te 5p": {"electrons_per_atom": 4.5, "centre_eV": -2.72, "lower_mark_eV": -5.6, "upper_mark_eV": -1.0}, "S 3p": {"electrons_per_atom": 4.8, "centre_eV": -3.33, "lower_mark_eV": -6.3, "upper_mark_eV": -1.4}}, "shares_within_0.3_eV_of_the_valence_band_top_percent": {"Au 5d": 26, "Te 5p": 25, "S 3p": 20, "Ge 4p": 3, "Te 5s": 2, "Ba 5d": 2, "Ge 4s": 2, "the rest": 20}, "shares_within_0.3_eV_of_the_conduction_band_bottom_percent": {"Te 5p": 27, "Ge 4s": 21, "S 3p": 17, "Ba 5d": 14, "Au 5d": 6, "Ge 4p": 3, "the rest": 12}, "shares_of_the_highest_filled_state_percent": {"S 3p": 23, "Au 5d": 22, "Te 5p": 16, "Ge 4s": 6, "Ba 5d": 4, "Te 5s": 2, "Ge 4p": 1, "the rest": 26}, "shares_of_the_lowest_empty_state_percent": {"Te 5p": 24, "Ge 4s": 18, "Ba 5d": 17, "S 3p": 16, "Au 5d": 9, "Te 5s": 1, "the rest": 14}}, "ground_state": {"method": "r²SCAN+rVV10", "program": "our DFT code", "energy_above_hull_meV_per_atom": 119, "magnetic_order": "none"}, "notes_on_the_results": {"notes": ["Part of Ge 4p lies far down, among the s bands, which pull its lower mark down to −12.9 eV, and can pull its centre too, which comes out at −5.92 eV, so neither is given as a value.", "Energies are from the valence-band top, and states are counted down to −12 eV, or −17 for Ba 5p, Ge 4s, Ge 4p, Te 5s, Te 5p and S 3p. A shell may have gaps between its marks, so its centre is a mean and needn't be a level. Weight in a distant band can pull a mark far out, and the centre too.", "The highest energy at which Ba 5p holds most of the states is −13.32 eV, with no empty range between that and the next filled states."]}, "run_times": {"this_property": ["Our DFT code, r²SCAN+rVV10 single point with density of states, 2 runs (8 atoms, 150 k-points, 1,100-point k-mesh for the density of states): 54 to 56 s each on 16 vCPUs (AMD EPYC).", "Of these, the runs added for the analysis of the shells (methods run: r²SCAN+rVV10) used 14 vCPU-minutes.", "Of these, the runs added for the analysis of the band edges (methods run: r²SCAN+rVV10) used 15 vCPU-minutes.", "A calculation may also rest on runs that weren't added for it."]}}